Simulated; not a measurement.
{"formula": "CsCdP3O9", "space_group": "Pnma", "property": "point defect", "of": {"defect": "F on O's site", "site": ["O", "4c", 0.3553, 0.25, 0.5681]}, "method": {"name": "r²SCAN supercell at one k-point, searched from several starting structures in PBEsol, corrected for its size, and set against HSE06's band edges", "program": "VASP 6.6.1, with our DFT code for the band edges and the permittivity, and pydefect 0.10.1 for the correction"}, "notes": ["The remaining notes are on the crystal's structure and ground state.", "The gap in r²SCAN is typically 20 to 30% too narrow, by our tests."], "caution": "Some of these results are doubtful; see the notes after them.", "values": {"host_band_gap_eV": 6.42, "stable_charges": [1, -1], "transition_levels": [{"charges": "+1/-1", "above_valence_band_eV": 4.17, "below_conduction_band_eV": 2.25}], "formation_energy_with_fermi_level_at_valence_band_top_eV": {"+1": -2.53, "-1": 5.81}, "formation_energy_with_fermi_level_in_mid_gap_eV": 0.68, "growth_for_these_energies": {"favours_the_defect": "most", "chemical_potentials_from_elements_at_0_K_eV": {"F": -3.55, "O": -3.15}, "in_equilibrium_with": ["solid CdP₂O₆ from the Materials Project", "solid CdP₄ from the Materials Project", "solid Cd₂P₂O₇ from the Materials Project", "solid CsPF₆ from the Materials Project"]}}, "structure": {"cell": {"a": 9.622, "b": 7.533, "c": 12.69}, "sites": [["Cs", "4c", 0.1141, 0.25, 0.0838], ["Cd", "4c", 0.4857, 0.25, 0.7212], ["P", "4c", 0.2042, 0.25, 0.5412], ["P", "8d", 0.2479, 0.0517, 0.3506], ["O", "4c", 0.0966, 0.25, 0.6237], ["O", "4c", 0.293, 0.25, 0.3159], ["O", "4c", 0.3553, 0.25, 0.5681], ["O", "8d", 0.121, 0.049, 0.8679], ["O", "8d", 0.1431, 0.5143, 0.2744], ["O", "8d", 0.1735, 0.0852, 0.4624]], "relaxed_in": "r²SCAN", "starting_structure": "a measured one from the Crystallography Open Database"}, "ground_state": {"method": "r²SCAN", "program": "our DFT code", "energy_above_hull_meV_per_atom": 0, "magnetic_order": "none"}, "notes_on_the_results": {"notes": ["Charges from +1 to −1 were calculated, in a supercell of 112 atoms whose images lie 12.2 Å apart. There, at one mean-value k-point, away from Γ, VASP relaxed 13 defect structures with PBEsol, and then, with r²SCAN, the best at each charge that the defect held. A relaxation stops, often at its first step in the second functional, once it is predicted to gain under 4 meV more in the first or 8 meV in the second, and that gain is counted. One that runs out of steps may have up to 50 meV left. The size correction (after Kumagai and Oba) uses a static permittivity of 5.2 to 6.8 by axis. Of three sites it is on the one that is lowest at a charge of +1, by 0.09 and 1.48 eV in PBEsol. Its other charges were started only there, and on another site its levels may differ. Of the six sites that O has, only three were calculated.", "Aligned by the mean electrostatic potential, HSE06's valence-band top lies 0.84 eV below r²SCAN's, and its conduction-band bottom 0.32 eV above r²SCAN's, whose gap is 5.26 eV with the supercell's settings. Unless it is said below, a deep level stays put while those edges move, so its depth changes by that edge's shift.", "The level (+1/−1) takes more than one electron at once (negative U), and there the charge 0 lies 1.02 eV higher.", "At a charge of +1, it has 1 P at 1.57 Å, where O had 1 P at 1.49 Å. At a charge of −1, it has 1 Cd at 2.13 Å and 1 Cs at 2.76 Å, where O had 1 P at 1.49 Å and 1 Cd at 2.31 Å (of which 1 P is now 3.39 Å away), and lies 0.4 Å off the site, and one P atom has moved 1.6 Å away from the defect's site.", "With the Fermi level at the valence-band top, the formation energy is 2.66 eV at a charge of 0. By these runs that charge is never stable.", "F₂ and O₂ are taken as no richer than at 1000 K and 1 bar, and all else is at 0 K. With the Fermi level less than 2.53 eV above the valence-band top, or less than 0.61 eV below the conduction-band bottom, its energy is below zero, so it would form until it had pushed the Fermi level back.", "Only the nearest neighbours are listed, so longer bonds may be left out. HSE06 often makes so wide a gap too narrow, by a few tenths of an eV or, in the widest, by over 2 eV, so levels may lie further from one edge or both than is given, and one just inside the true gap may be missed. The edges' error also passes into the formation energies of charged states, and of those with a shallow or localised carrier."], "on_the_method": {"known_error": "Twenty donors' levels were 0.15 eV from measured ones on average, but the seven deeper than 0.1 eV were 0.4 off and the worst 1.4; formation energies were 0.5 eV off for Schottky and Frenkel pairs, nearly all in halides, and a like calculation of neutral oxygen vacancies was 0.8 eV off."}}, "run_times": {"this_property": ["Our DFT code, r²SCAN single point (56 atoms, 12 k-points): 29 s on 4 vCPUs (AMD EPYC).", "Our DFT code, HSE06 single point with band energies (56 atoms, 8 k-points, bands at 1 k-point): 3.2 min on 32 vCPUs (AMD EPYC).", "Our DFT code, r²SCAN single point with band energies (56 atoms, 24 k-points, bands at 4 k-points): 18 s on 16 vCPUs (AMD EPYC).", "Our DFT code, r²SCAN DFPT Γ-point phonons, permittivity and Born charges with their ground state (56 atoms, 12 k-points, further k-points of its own for the field's response): 4.2 min on 16 vCPUs (AMD EPYC).", "pydefect, finite-size charge corrections, 12 runs: 2 to 4 s each on 4 vCPUs (AMD EPYC), summing to 34 s.", "Its runs, timed or not, include those on the perfect crystal, and any on an element, but not those behind its hull of competing phases."]}}